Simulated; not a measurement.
{"fragment": "Co(CH2CHCH2)(CO)2", "formula": "CoC5H5O2", "face": "CoSi(100)", "about": "Part of a network of reactions for the thermal atomic layer deposition of CoSi on itself. The slab was cut from the crystal at rev-vdW-DF2's lattice (a = 4.419 Å), and is 7.5 Å thick, with its lowest 50% of atoms held and Co and Si outermost. In rev-vdW-DF2 it had the lowest surface energy, by only 1 to 3%, of 29 endings of 6 low-index faces that aren't polar, each in its smallest cell, at chemical potentials midway between those of the film's equilibria with its two neighbouring solids. In rev-vdW-DF2's tests of this slab with Cl, CO and an adatom, a finer k-mesh than the energies' moved an energy of adsorption by up to 0.008 eV (0.5%), a wider cell (where the site was the same) by 0.005 eV (0.3%), and more held layers by 0.01 eV (0.7%), where the percentages are of those energies' mean size. The clean slab has no moment in rev-vdW-DF2, but r²SCAN+rVV10 has a magnetic state that is 20 meV an atom lower, which isn't used.", "method": "Plane-wave PAW DFT. rev-vdW-DF2 made the structures and vibrations, from starts that learned potentials proposed, and r²SCAN+rVV10, optB88-vdW and RPBE are single points on those structures. optB88-vdW is close kin to rev-vdW-DF2, so their agreement shows little, and RPBE has no dispersion, so it binds large fragments too weakly. A star marks what is adsorbed. Each fragment is alone in its cell on a clean face, where a film that grows is crowded and rough. Energies are electronic, with no zero-point energy unless they say so. The slab is Co48Si48, with its lowest 48 atoms held, in a cell of 1.17 nm² by 25 Å, with a dipole correction. Its k-mesh is 2×2 shifted for structures and 3×3 for energies, which are extrapolated from a Gaussian smearing of 0.2 eV. Each energy had a search for lower electronic states. rev-vdW-DF2's also tested for a magnet, and the other methods have spin only where it found one. Free molecules and solids were relaxed in rev-vdW-DF2 too, in cells and meshes of their own, and each method has one cutoff for them and the slab. Atoms count as bonded within 1.22 times the sum of their covalent radii plus 0.1 Å, and hollows of different stacking aren't told apart. Wavenumbers are with the slab held still, so by the reduced mass the stretch of a bond to one of its atoms is too low, by up to about half where that atom is much the lighter.", "search": "The learned potential PET-MAD relaxed 112 starts, which were made by docking it at random sites. It then tried 96 changes to the lowest. Another learned potential relaxed 144 more starts. DFT relaxed 5 of the proposed structures.", "known_errors": ["Against 9 binding energies of H, O and small molecules on Ru, Rh and Ir, derived from measurements, the mean absolute error was 0.33 eV (29% of the mean size) in rev-vdW-DF2, 0.49 (43%) in r²SCAN+rVV10, 0.33 (29%) in optB88-vdW and 0.29 (25%) in RPBE. In rev-vdW-DF2, all of them were too strong. RPBE's error is mostly that of NH₃ and two alkanes, which it binds too weakly or not at all. In rev-vdW-DF2, 7 differences between them of over 0.2 eV (0.61 on average) were 25% off, and 100% had the right sign. So rev-vdW-DF2 missed our pass mark (0.2 eV and 25%, with differences under 50% off and 85% right in sign). Trends between faces are barely tested. No measured case had a halogen, a precursor or a large ligand, or was on Mo or a compound.", "In all 26 whole reactions that were checked against tabulated enthalpies (of metal halides, carbonyls and RuO₄), all four methods put the way from the gaseous precursor to the film too far uphill, by a mean 1.6 to 1.9 eV a molecule (47% to 57% of the mean size). Their spread doesn't show this error, and how it's shared among the steps is unknown.", "A random 75 early fragments were searched again, about three times as hard and from another seed. In rev-vdW-DF2 that found a state over 0.1 eV lower (3% of a mean formation energy) in 6 of them, by at most 0.8 eV. The larger ones among them had had about 50 to 65 starts on PET-MAD, where later ones have 112."], "first_starts_that_became_something_else_on_PET-MAD": {"Co(CH2CHCH2)(CO)* + CO*": 58, "Co(CH2CHCH2)* + 2 CO*": 4}, "formation_energy_eV": {"reaction": "Co(solid) + 5 CH4(g) + 2 H2O(g) → Co(CH2CHCH2)(CO)2* + 9.5 H2(g)", "rev-vdW-DF2": 4.44, "r²SCAN+rVV10": 5.31, "optB88-vdW": 4.28, "RPBE": 6.36, "range": "2.08 eV, 41% of their mean size (1.03 eV without RPBE)", "signs": "agree"}, "in_rev-vdW-DF2": {"bonded": "Co to 3 Co and 2 Si; C to 1 Co (×3)", "bonds_to_the_slab_Å": {"Co1–Si(s)": [2.28, 2.29], "Co1–Co(s)": [2.58, 2.61, 2.72], "C5–Co(s)": [2.26], "C7–Co(s)": [2.05], "C12–Co(s)": [1.92]}, "own_bonds_Å": {"Co1–C2": 2.1, "C2–C5": 1.48, "C5–C7": 1.42, "Co1–C10": 1.74, "C10–O11": 1.17, "Co1–C12": 1.94, "C12–O13": 1.18}, "bader_charge_e": -0.64, "bader_charges_e": {"Co1": 0.24, "C2": -0.13, "C5": -0.1, "C7": -0.14, "C10": 0.83, "O11": -1.11, "C12": 0.74, "O13": -1.1}, "work_function_eV": {"clean": 4.79, "with_it": 5.06}, "d_band_centre_of_the_bonded_atoms_when_clean_eV": -1.12, "largest_move_of_a_slab_atom_Å": 0.21, "wavenumbers_cm-1": "52 60 75 104 129 132 172 183 191 226 274 290 354 369 413 422 455 468 522 545 692 739 899 919 947 1013 1020 1180 1197 1341 1402 1445 1821 1925 2943 2973 3000 3007 3083", "poses_and_their_eV_above_it_on_the_structures_mesh": [["Co to 3 Co and 2 Si; C to 1 Co (×3)", 0.0], ["Co to 3 Co and 2 Si; C to 1 Si; C to 1 Co (×3)", 0.12], ["Co to 2 Co and 2 Si; C to 1 Co (×2)", 0.16]], "structure_Å": "Co1 0.00 0.00 1.22; C2 -1.56 0.78 2.39; H3 -1.49 1.88 2.35; H4 -1.26 0.43 3.39; C5 -2.95 0.34 2.14; H6 -3.17 -0.70 2.42; C7 -4.06 1.22 2.12; H8 -3.89 2.28 2.31; H9 -5.02 0.84 2.49; C10 1.30 0.42 2.30; O11 2.11 0.71 3.09; C12 -0.59 -1.71 1.91; O13 -0.78 -2.21 2.96; Co(s) -1.42 0.28 -0.95; Si(s) 0.76 -0.68 -0.81; Si(s) 0.14 1.96 0.05; Co(s) 2.30 0.83 0.04; Co(s) -0.73 -2.18 0.06; Co(s) -3.84 0.82 0.12"}, "run_times": ["a search for a fragment's poses with the learned potential PET-MAD (109 atoms): 1,412 s on 16 vCPUs (AMD EPYC).", "relaxations with a learned potential, and not DFT (109 atoms): 46 s on one shared H100.", "rev-vdW-DF2 relaxation of a slab, 6 runs (96 to 109 atoms): 26 to 388 s each on 16 vCPUs (AMD EPYC).", "rev-vdW-DF2 single point on a slab, with a search for lower electronic states, 3 runs (96 to 109 atoms): 18 to 981 s each on 16 vCPUs (AMD EPYC).", "r²SCAN+rVV10 single point on a slab, with a search for lower electronic states, 2 runs (96 to 109 atoms): 173 to 197 s each on 16 vCPUs (AMD EPYC).", "optB88-vdW single point on a slab, with a search for lower electronic states, 2 runs (96 to 109 atoms): 42 to 63 s each on 16 vCPUs (AMD EPYC).", "RPBE single point on a slab, with a search for lower electronic states, 2 runs (96 to 109 atoms): 36 to 74 s each on 16 vCPUs (AMD EPYC).", "rev-vdW-DF2 force constants of an adsorbate by finite differences in the DFT code, 3 runs (109 atoms): 579 to 762 s each on 16 vCPUs (AMD EPYC)."]}